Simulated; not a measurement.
{"formula": "ScTa2O6", "space_group": "P321", "property": "magnetic moments under pressure", "method": {"name": "r²SCAN, from cells of slightly less and more volume with the shape and atoms relaxed, at 0 K", "program": "dft", "known_error": "In our tests of r²SCAN on three strongly magnetic metals, the net moment's fall with pressure was within 12% of the measured one in two of them, but three times too small in YFe₂, and in 29 crystals whose d ln m/d ln V was 1 or more, another meta-GGA found no magnetic order in half, and typically differed by a factor of two in the rest."}, "notes": ["The values leave out spin–orbit coupling.", "The remaining notes are on the crystal's structure and ground state.", "Without a U, r²SCAN can turn an insulating oxide or halide with moments into a metal.", "r²SCAN can give a metal moments that are too large, or that the real one lacks, and can choose the wrong order."], "caution": "Some of these results are doubtful; see the notes after them.", "values": {"log_moment_slope_with_log_volume": null, "hydrostatic_bulk_modulus_GPa": 225}, "structure": {"cell": {"a": 8.858, "c": 4.58}, "sites": [["Sc", "1a", 0, 0, 0], ["Sc", "2d", "1/3", "2/3", 0.4942], ["Ta", "3e", 0.6423, 0, 0], ["Ta", "3f", 0.3097, 0, 0.5], ["O", "6g", 0.1006, 0.5382, 0.743], ["O", "6g", 0.1099, 0.8752, 0.7661], ["O", "6g", 0.2066, 0.7778, 0.2619]], "relaxed_in": "r²SCAN", "starting_structure": "a calculated one from the Alexandria database"}, "ground_state": {"method": "r²SCAN", "program": "dft", "energy_above_hull_meV_per_atom": 101, "magnetic_order": "ferromagnetic"}, "notes_on_the_results": {"notes": ["With 2% less and more volume (steps of 0.02 in ln V), and the shape and atoms relaxed, in the same magnetic order, the pressure changes by +4.63 and −4.38 GPa, which is a bulk modulus of 225 GPa. Each 1% of volume changes a by 0.27% and c by 0.46%.", "The integral of the spin density's size, which is 0.12 μB per atom, changes by −6.64% when squeezed and by +3.22% when stretched. Those make no single slope, as where the spin state changes. The squeezed side alone gives a d ln m/d ln V of 3.32 and the stretched side 1.61, and neither counts as a result.", "Its elastic constants didn't settle whether the structure is mechanically stable, and these results are for it with its symmetry kept.", "The remaining notes are on the crystal's structure and ground state.", "The ground state's Fermi level lies about 0.5 eV above a gap of about 3.6 eV, with 3 electrons between them for every 27 atoms."]}, "run_times": {"this_property": ["r²SCAN relaxation in a fixed cell, 7 runs (27 atoms, 360 k-points, spin-polarised): from 96 s (3 steps) to 3.2 min (6 steps) on 16 vCPUs (Intel Xeon), summing to 18 min."]}}